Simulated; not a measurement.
{"formula": "Mn3GaVSe8", "space_group": "R3m", "property": "lattice thermal conductivity", "of": {"temperature_K": 600}, "method": {"name": "the phonons' Boltzmann equation with three-phonon, four-phonon and isotope scattering but none by electrons or spins, and wave-like tunnelling between branches, on forces from r²SCAN", "program": "The DFT code, phono3py 4.13 and FourPhonon 1.3, with our own scripts for the force constants", "known_error": "In our tests near 300 K, some in PBEsol, crystals that were too anharmonic for this method or had imaginary modes came out at 0.3 to 4 times the measured value."}, "notes": ["The crystal is taken as perfectly ordered, and any mixing of its elements on one kind of site, as in a solid solution, would usually lower the conductivity, and greatly if their masses differ widely.", "The forces are those of the antiferromagnetic state that was calculated, at 0 K. Heat that the spins carry is left out, and so is their scattering of phonons. That scattering would lower the lattice's part, above all where the spins are disordered. In r²SCAN the crystal has no gap, or one of under 0.1 eV. Heat that electrons carry, which is most of a good metal's, is left out, and so is their scattering of phonons. In our test, InAs, InSb and black phosphorus, whose calculated gaps are under 0.1 eV, came within 13% of their measured conductivities. Cu, TiC and θ-TaN came within 15% of the lattice's part in published calculations that have that scattering, but W was 4 times as high. Al was about 2 to 3.5 times as high as published even without it. TiN, HfN, TaC and NbC, which were checked for their high values, were 4 to 9 times as high as published lattice parts.", "An element's sites are numbered in the order in which the structure lists them.", "The supercells' electrons are smeared by 0.2 eV, which weakens any anomaly that comes from the Fermi surface.", "Wavevectors q are in the reciprocal axes of the conventional cell.", "The remaining notes are on the crystal's structure and ground state.", "Without a U, r²SCAN can turn an insulating sulfide or selenide with moments into a metal, as r²SCAN did GaV₄S₈ in our tests, though most such metals had no gap in HSE06 either.", "r²SCAN can give a metal moments that are too large, or that the real one lacks, and can choose the wrong order."], "caution": "Some of these results are doubtful; see the notes after them.", "values": {"conductivity_W_per_m_K": null}, "structure": {"cell": {"a": 7.429, "c": 18.204}, "sites": [["Mn", "9b", 0.157, 0.843, 0], ["Ga", "3a", 0, 0, 0.5405], ["V", "3a", 0, 0, 0.156], ["Se", "3a", 0, 0, 0.4062], ["Se", "3a", 0, 0, 0.9204], ["Se", "9b", 0.1553, 0.8447, 0.2512], ["Se", "9b", 0.1744, 0.8256, 0.7457]], "relaxed_in": "r²SCAN", "starting_structure": "a calculated one, made by putting other elements into a structure from the Materials Project or the Crystallography Open Database and relaxing it with the learned potential PET-OMat"}, "ground_state": {"method": "r²SCAN", "program": "dft", "energy_above_hull_meV_per_atom": 39, "magnetic_order": "antiferromagnetic"}, "notes_on_the_results": {"notes": ["The conductivity isn't settled, since in displacements as large as thermal motion's at 600 K the cubic forces are 31.4% of the harmonic ones, and we trust force constants of the lattice at rest only up to 30%. Its phonons' widths are on average 6.8% of their frequencies. The fitted force constants give no imaginary phonon.", "The solution itself came to 1.03 W/(m K), as a mean over directions. That and the figures below may be far off, and count as no values. In our tests, crystals that were too anharmonic mostly came out at 0.4 to 0.9 times their measured conductivities, but CuI at 4 times. The force constants were fitted to the forces in 54 randomly displaced supercells, without the long-range forces of Born charges, which need a gap.", "By direction, the solution came to 1.03 W/(m K) in the plane of a and b, and 1.01 along c.", "The heat capacity is 1.83 MJ/(m³ K). In displacements as large as classical thermal motion's, the cubic forces are 31% of the harmonic ones. The strongest bonds set that figure, which says little of a loosely held atom. Over all the modes, most of which carry little heat, the phonons' widths are on average 6.8% of their frequencies. Four-phonon collisions make 8% of the scattering of those that carry the heat.", "Half of the heat is carried by phonons below 29 cm⁻¹, and nine tenths below 62, in a spectrum that reaches 270. Half is carried by free paths of over 24 nm, in modes that hold 0.32% of the heat capacity. Half is carried by phonons that are faster than 2.2 km/s, and half by those that live longer than 8.9 ps. These medians follow whichever modes still carry the heat, so more scattering can raise them.", "By frequency, 21% of the heat is carried below 20 cm⁻¹, and from there, in steps of 10 cm⁻¹, the shares are 32, 16, 14, 7, 2, 1, 1 and 2%, with 5% above 100. By branch, counted from the lowest at each wavevector, the first 6 carry 20, 35, 35, 1, 1 and 0%, and the other 33 together 8%.", "These are the 8 modes with the largest shares of the heat on this mesh of 729 wavevectors, each with its number of equivalent wavevectors, its frequency, speed and lifetime, and their joint share: branch 3 at q = (1/9, 0, 0), ×6, 23 cm⁻¹, 3.9 km/s, 33 ps, 13.0%; branch 2 at q = (1/9, 0, 0), ×6, 13 cm⁻¹, 2.2 km/s, 46 ps, 5.5%; branch 2 at q = (1/9, 0, 1/3), ×6, 19 cm⁻¹, 2.3 km/s, 31 ps, 3.9%; branch 3 at q = (0, 0, 1/3), ×2, 24 cm⁻¹, 3.9 km/s, 23 ps, 3.6%; branch 2 at q = (0, 1/9, 1/3), ×6, 19 cm⁻¹, 2.3 km/s, 27 ps, 3.4%; branch 3 at q = (1/9, 0, 1/3), ×6, 32 cm⁻¹, 3.6 km/s, 10 ps, 3.2%; branch 1 at q = (0, 1/9, 1/3), ×6, 19 cm⁻¹, 2.2 km/s, 25 ps, 2.8%; branch 1 at q = (1/9, 0, 0), ×6, 10 cm⁻¹, 1.9 km/s, 30 ps, 2.6%. The modes nearest Γ also stand for the longer waves that the mesh misses, so their shares, and those of the lowest frequencies, depend on the mesh.", "It would be 7% higher without four-phonon scattering, the same with one isotope of each element, and the same by relaxation times. Tunnelling between modes gives 23% of it, or 0.24 W/(m K), which is left out of the shares of the heat above. Our own correction for the longest sound waves, which phono3py's mesh samples poorly, gives 13% of the conductivity. In grains of 100 nm, whose walls scatter every phonon, it is 0.80 W/(m K), or 78% as much. That includes 0.24 W/(m K) of tunnelling, which was calculated again with the walls' scattering added to the modes' widths. Of the heat in those grains, tunnelling aside, half is carried below 35 cm⁻¹ and nine tenths below 80, and the lowest three branches carry 86%. With tunnelling, the conductivity within such a grain is 0.79 W/(m K) along a, 0.79 along b and 0.83 along c. Tunnelling isn't calculated again for the mean values without four-phonon scattering and with one isotope of each element, but is held at 0.24 W/(m K).", "By the fitted force constants, the lowest optical mode at Γ is 72 cm⁻¹, moving the atoms mostly perpendicular to c, with 65% of its kinetic energy on Se (41% on Se4 and 19% on Se3), 18% on Ga and 15% on Mn; and the lowest mode of the waves that double the cell, at q = (1/2, 0, 1/2), is 35 cm⁻¹, moving the atoms mostly perpendicular to c, with 66% of its kinetic energy on Se (32% on Se4 and 22% on Se3), 15% on V and 13% on Mn. Under 40 cm⁻¹ the fit can be off by tens of cm⁻¹, and can hide a weak instability. A mode can be low because its atoms are heavy, so these shares needn't show which atom is held most loosely.", "At 600 K its phonons are strongly damped. Heat then also shifts their frequencies, which is left out, and can change the value by a third or more.", "A separate calculation of its harmonic spectrum, by frozen waves, found no imaginary mode at its own wavevectors.", "The remaining notes are on the crystal's structure and ground state.", "The crystal's relaxation moved far from the starting structure."]}, "run_times": {"this_property": ["Drawing of randomly displaced supercells: 2 s on 4 vCPUs (AMD EPYC).", "r²SCAN single point, 58 runs (spin-polarised): from 76 s (78 atoms, 2×2×2 k-mesh) to 9.3 min (130 atoms, 18 k-points) on 16 vCPUs (AMD EPYC), summing to 4.1 h.", "phono3py and FourPhonon, phonon Boltzmann transport with three-phonon scattering and randomly sampled four-phonon processes, after a fit of force constants to given forces (13 atoms, 729 three-phonon q-points): 4.8 min on 16 vCPUs (Intel Xeon).", "Together these used 67 vCPU-hours."]}}